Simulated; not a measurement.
{"material": "amorphous SiO₂/largely crystalline HfO₂ with an oxide layer of 75% Sm and 25% P", "family": "dipole layers between amorphous silica and largely crystalline hafnia", "design": {"dopant": "Sm", "codopant": "P", "share": 25}, "added_cations_1e14_per_cm2": {"P": 1.81, "Sm": 5.44}, "method": "Learned potentials made this structure. NEP89 quenched the two films, and PET-MAD relaxed them, and then, with every mass set to 25 u, melted the middle of the stack at 5000 K, held it at 3200 K for 4.5 ps, cooled it to 1400 K in 9 ps and then to 100 K, and relaxed it. r²SCAN in our DFT code at 500 eV (PAW, Γ point, dipole correction) then relaxed it for up to 12 steps, towards 0.12 eV/Å. Atoms tagged 0 stayed where the potentials put them, and those tagged 2 moved as one body. The undoped stacks' and crystalline oxides' values were calculated beforehand in our DFT code, with the same PAW files. A threshold shift is the vacuum step of a blank, which is the same stack with a layer of HfO₂, less this stack's. The learned potential is poor for open 4f shells, so it melted Y in place of Sm, and only the DFT relaxation tells the two apart. There Sm is trivalent, with its 4f electrons held in the core, so their levels are left out of the gap. In trials with P alone, no chain of bonds joined the silica to the hafnia in 3 of 16 cells. The shift of such a cell is that of two separate faces with the oxide between them, and not of a bonded gate stack.", "check_against_measurements": "This method missed its check: for six elements, differences between mean shifts were 0.32 V off, where 0.25 was allowed and predicting no change gives 0.44. That supports a large change's direction, and not its size. The other quantities are unchecked. No measured shift was compared for P. No measured shift was compared for Sm.", "limits": "There is no silicon channel, gate metal or fixed charge, and the layer was put at the interface by hand. The potentials have no explicit long-range electrostatics. PET-MAD's energies favour large dipoles more than r²SCAN's do, so it probably exaggerates differences between layers. The slab's free faces can set its gap. The melt's height is fixed by an assumed volume for each oxide, which the added thickness mostly repeats.", "note": "This is one small glass. Its step scatters from glass to glass by 0.6 to 1.2 V, depending on the layer, so only the mean of many is a prediction. A state's shares are as our DFT code divides it among the atoms, and another division would give other shares.", "caution": "Some of these results are doubtful; see the notes after them.", "zero_of_the_shifts": "The blank only adds HfO₂ to HfO₂, which should shift nothing, yet its vacuum step lies 0.26 ± 0.05 V from that of the stack with no layer, for an unknown cause. So the zero of these shifts is unsure by about that much, and those from the blank were mostly more negative than the measured ones.", "threshold_shift_of_all_cells_V": {"mean": -0.531, "standard_error": 0.08, "cells": 126, "mean_from_the_stack_with_no_layer": -0.278}, "r2SCAN": {"vacuum_step_hafnia_less_silica_eV": -1.646, "slab_gap_eV": 4.546, "highest_filled_state_shares": {"Si": 0.01, "O": 0.95, "Hf": 0.01, "P": 0.0, "Sm": 0.02}, "lowest_empty_state_shares": {"Si": 0.0, "O": 0.4, "Hf": 0.6, "P": 0.0, "Sm": 0.0}, "threshold_shift_V": 0.041, "largest_force_left_eV_per_angstrom": 0.119, "dopants": {"P": {"effective_coordination_number": 3.95, "oxygen_bond_angstrom": 1.542, "share_of_its_oxygens_on_Si": 0.25, "share_of_its_oxygens_on_Hf": 0.38}, "Sm": {"effective_coordination_number": 5.24, "oxygen_bond_angstrom": 2.336, "share_of_its_oxygens_on_Si": 0.36, "share_of_its_oxygens_on_Hf": 0.48}}, "Si_O_Si_bridges": 44, "oxygens_on_one_Si": 8, "O_O_bonds": 0}, "structure_from_the_learned_potentials": {"cell_angstrom": [10.5, 10.5, 30.0], "elements": "Si Si O O Si O O Si O Si Si Si O O O O Si Si O O O O Si O O O O O Si O Si O O O O O Si O Si O Si O O O O O O O O O Si O Si Si Si Si O Si O O O O O Si Si O O O O O O Si O Hf O Hf O O O O O O O O O Hf O Hf Hf O O O O O O Hf Hf O Hf Hf O O O O O O Hf Hf O Hf Hf Hf O O Hf O Hf O O Hf O Hf O O Hf Hf O Hf O O O O O O Hf O O O O Hf O Hf O O P O Sm P O Sm O O Sm Sm O O O Sm O O O O O O O Sm", "tags": "0110000100011010001011010101101001010110101110000001011100011110110101012221211111212112122112121111211222211121222122222222121122211122112211111111111111111111111111", "positions_angstrom": [[4.136, 7.156, 6.596], [8.377, 10.176, 13.366], [9.852, 3.437, 13.489], [8.192, 3.64, 8.914], [0.783, 10.255, 6.248], [3.46, 0.611, 9.28], [5.888, 6.121, 8.814], [6.15, 6.987, 11.902], [10.328, 5.417, 8.193], [1.398, 2.364, 6.741], [1.23, 7.497, 6.167], [9.69, 7.483, 13.727], [8.663, 8.687, 14.184], [1.045, 3.868, 6.317], [2.656, 2.671, 10.467], [9.166, 0.664, 9.113], [3.33, 0.616, 7.672], [4.938, 7.411, 9.211], [6.238, 5.4, 12.137], [4.761, 0.127, 7.133], [5.955, 3.24, 13.668], [9.113, 5.947, 13.699], [5.347, 4.935, 7.792], [3.216, 0.26, 11.871], [4.253, 4.158, 8.702], [4.055, 9.163, 15.027], [7.31, 9.97, 7.349], [1.231, 6.442, 10.166], [8.964, 8.248, 11.106], [4.71, 5.647, 6.477], [8.668, 3.575, 10.472], [0.608, 2.029, 8.122], [0.932, 1.259, 5.612], [1.07, 0.61, 10.347], [3.703, 7.352, 8.155], [3.211, 5.145, 11.008], [5.804, 9.42, 7.417], [5.044, 3.306, 11.104], [9.928, 4.849, 12.708], [8.168, 1.87, 6.967], [10.496, 1.48, 9.529], [9.794, 10.191, 6.844], [9.4, 0.849, 13.895], [7.505, 3.09, 11.48], [2.509, 7.337, 12.361], [0.265, 6.257, 5.724], [1.03, 7.616, 7.796], [5.348, 8.243, 6.349], [2.071, 10.156, 7.266], [5.714, 8.797, 8.921], [7.937, 3.423, 7.341], [9.982, 2.64, 10.513], [8.584, 0.428, 7.591], [2.64, 1.028, 10.608], [3.779, 3.828, 10.266], [1.991, 6.077, 11.549], [6.418, 3.913, 7.164], [10.377, 4.962, 6.63], [2.784, 7.264, 5.739], [4.901, 7.419, 10.856], [8.622, 9.763, 11.779], [9.216, 4.92, 11.241], [1.707, 3.235, 17.497], [0.256, 6.779, 8.961], [6.167, 3.754, 12.172], [7.556, 7.467, 11.247], [2.973, 2.084, 7.043], [9.598, 7.813, 9.651], [0.846, 8.879, 5.397], [0.976, 5.23, 12.523], [8.918, 4.305, 6.386], [9.602, 2.309, 14.626], [3.571, 0.301, 24.539], [10.191, 7.299, 23.076], [6.057, 2.05, 22.776], [8.555, 5.508, 20.459], [6.055, 5.549, 22.783], [4.629, 7.375, 20.731], [5.813, 3.894, 16.847], [7.453, 3.759, 20.634], [7.36, 7.126, 20.394], [9.852, 9.008, 19.002], [0.806, 9.048, 22.783], [0.478, 2.18, 15.56], [0.804, 5.55, 22.789], [0.723, 7.3, 19.306], [7.315, 2.07, 18.721], [2.278, 2.05, 24.168], [6.041, 0.3, 18.78], [8.82, 3.798, 24.544], [8.781, 2.055, 22.58], [4.356, 9.574, 18.702], [2.155, 0.573, 20.37], [3.534, 2.056, 22.584], [9.937, 0.302, 20.915], [10.191, 3.799, 23.073], [3.549, 2.025, 20.536], [10.1, 7.775, 12.199], [0.715, 3.898, 19.237], [8.601, 1.998, 20.404], [6.056, 9.048, 22.78], [1.564, 0.694, 17.281], [9.979, 3.79, 20.922], [3.532, 9.047, 22.587], [3.569, 3.799, 24.542], [8.778, 5.548, 22.587], [2.277, 5.548, 24.172], [3.408, 9.081, 20.44], [2.096, 5.59, 18.8], [8.374, 8.937, 20.406], [2.277, 9.048, 24.171], [0.585, 0.177, 19.21], [8.82, 0.302, 24.534], [8.818, 7.299, 24.546], [7.526, 9.048, 24.168], [7.375, 5.307, 18.575], [10.194, 0.3, 23.067], [6.379, 3.798, 24.594], [3.528, 5.548, 22.586], [7.528, 2.05, 24.164], [3.568, 7.298, 24.541], [4.944, 0.3, 23.069], [6.381, 0.301, 24.594], [1.128, 3.798, 24.6], [3.41, 5.616, 20.466], [7.526, 5.548, 24.171], [7.436, 0.269, 20.449], [6.057, 3.656, 19.115], [1.131, 0.3, 24.594], [1.128, 7.301, 24.603], [6.378, 7.3, 24.596], [2.131, 7.26, 20.741], [6.952, 8.93, 18.777], [4.687, 0.27, 20.958], [4.94, 3.799, 23.068], [8.78, 9.045, 22.586], [4.764, 3.783, 20.932], [2.252, 3.657, 20.459], [0.806, 2.051, 22.78], [4.941, 7.297, 23.07], [4.708, 2.06, 18.895], [6.113, 7.088, 18.49], [9.886, 7.285, 20.93], [1.891, 9.013, 18.987], [1.754, 2.036, 16.482], [0.463, 7.486, 14.746], [3.092, 8.981, 16.98], [0.749, 6.54, 15.994], [10.197, 2.06, 18.999], [6.165, 2.064, 15.444], [10.014, 5.712, 16.287], [4.354, 7.205, 17.294], [6.212, 8.843, 15.308], [7.854, 5.052, 16.43], [6.098, 0.207, 16.75], [4.778, 5.338, 18.954], [6.94, 7.039, 16.597], [3.772, 8.915, 12.831], [6.93, 0.062, 13.976], [8.336, 2.803, 15.531], [5.778, 7.855, 13.219], [3.066, 2.118, 15.767], [10.034, 5.553, 19.031], [2.005, 5.74, 15.706], [1.067, 7.561, 17.115], [3.607, 5.068, 17.055]]}, "structure_after_r2SCAN": {"cell_angstrom": [10.5, 10.5, 30.0], "elements": "Si Si O O Si O O Si O Si Si Si O O O O Si Si O O O O Si O O O O O Si O Si O O O O O Si O Si O Si O O O O O O O O O Si O Si Si Si Si O Si O O O O O Si Si O O O O O O Si O Hf O Hf O O O O O O O O O Hf O Hf Hf O O O O O O Hf Hf O Hf Hf O O O O O O Hf Hf O Hf Hf Hf O O Hf O Hf O O Hf O Hf O O Hf Hf O Hf O O O O O O Hf O O O O Hf O Hf O O P O Sm P O Sm O O Sm Sm O O O Sm O O O O O O O Sm", "tags": "0110000100011010001011010101101001010110101110000001011100011110110101012221211111212112122112121111211222211121222122222222121122211122112211111111111111111111111111", "positions_angstrom": [[4.136, 7.156, 6.596], [8.442, 10.065, 13.136], [9.905, 3.325, 13.357], [8.192, 3.64, 8.914], [0.783, 10.255, 6.248], [3.46, 0.611, 9.28], [5.888, 6.121, 8.814], [6.193, 6.85, 11.77], [10.328, 5.417, 8.193], [1.398, 2.364, 6.741], [1.23, 7.497, 6.167], [9.702, 7.361, 13.574], [8.731, 8.602, 14.013], [1.045, 3.868, 6.317], [2.577, 2.714, 10.377], [9.166, 0.664, 9.113], [3.33, 0.616, 7.672], [4.938, 7.411, 9.211], [6.262, 5.27, 11.897], [4.761, 0.127, 7.133], [6.066, 3.258, 13.572], [9.092, 5.826, 13.622], [5.347, 4.935, 7.792], [3.229, 0.431, 11.884], [4.253, 4.158, 8.702], [4.287, 9.228, 14.738], [7.31, 9.97, 7.349], [1.236, 6.426, 10.151], [8.927, 8.141, 10.953], [4.71, 5.647, 6.477], [8.69, 3.515, 10.437], [0.608, 2.029, 8.122], [0.932, 1.259, 5.612], [1.08, 0.574, 10.322], [3.703, 7.352, 8.155], [3.244, 5.14, 11.014], [5.804, 9.42, 7.417], [4.99, 3.179, 11.063], [9.966, 4.752, 12.623], [8.168, 1.87, 6.967], [10.511, 1.452, 9.515], [9.794, 10.191, 6.844], [9.576, 0.658, 13.539], [7.509, 2.956, 11.374], [2.5, 7.359, 12.312], [0.265, 6.257, 5.724], [1.03, 7.616, 7.796], [5.348, 8.243, 6.349], [2.071, 10.156, 7.266], [5.714, 8.797, 8.921], [7.937, 3.423, 7.341], [10.021, 2.618, 10.501], [8.584, 0.428, 7.591], [2.622, 1.082, 10.58], [3.758, 3.816, 10.243], [2.011, 6.076, 11.526], [6.418, 3.913, 7.164], [10.377, 4.962, 6.63], [2.784, 7.264, 5.739], [4.891, 7.388, 10.836], [8.609, 9.641, 11.561], [9.206, 4.868, 11.195], [1.981, 2.944, 17.026], [0.256, 6.779, 8.961], [6.184, 3.647, 12.04], [7.535, 7.346, 11.03], [2.973, 2.084, 7.043], [9.574, 7.794, 9.511], [0.846, 8.879, 5.397], [0.996, 5.195, 12.48], [8.918, 4.305, 6.386], [9.79, 2.049, 14.367], [3.884, -0.035, 24.089], [10.504, 6.963, 22.626], [6.37, 1.714, 22.325], [8.851, 5.143, 20.019], [6.368, 5.213, 22.333], [4.927, 7.052, 20.316], [6.038, 3.603, 16.529], [7.747, 3.423, 20.253], [7.671, 6.77, 19.974], [10.106, 8.695, 18.56], [1.118, 8.711, 22.333], [0.792, 1.87, 15.093], [1.116, 5.214, 22.339], [0.986, 6.965, 18.903], [7.56, 1.728, 18.377], [2.591, 1.714, 23.717], [6.286, -0.036, 18.518], [9.132, 3.462, 24.094], [9.093, 1.719, 22.13], [4.602, 9.201, 18.309], [2.435, 0.281, 19.896], [3.846, 1.72, 22.133], [10.252, -0.022, 20.474], [10.503, 3.463, 22.622], [3.813, 1.712, 20.089], [10.041, 7.607, 12.03], [1.002, 3.58, 18.771], [8.892, 1.678, 19.975], [6.368, 8.712, 22.33], [1.863, 0.4, 16.827], [10.29, 3.461, 20.47], [3.844, 8.711, 22.137], [3.882, 3.463, 24.092], [9.09, 5.212, 22.137], [2.59, 5.212, 23.722], [3.674, 8.736, 20.018], [2.388, 5.286, 18.356], [8.668, 8.603, 19.981], [2.59, 8.712, 23.721], [0.846, -0.138, 18.768], [9.132, -0.034, 24.084], [9.131, 6.963, 24.096], [7.839, 8.712, 23.718], [7.676, 4.925, 18.189], [10.507, -0.036, 22.617], [6.691, 3.462, 24.143], [3.841, 5.212, 22.136], [7.841, 1.714, 23.714], [3.881, 6.962, 24.09], [5.256, -0.036, 22.619], [6.693, -0.035, 24.143], [1.441, 3.462, 24.149], [3.696, 5.295, 20.023], [7.839, 5.212, 23.72], [7.751, -0.064, 20.097], [6.333, 3.335, 18.712], [1.444, -0.036, 24.144], [1.441, 6.965, 24.153], [6.691, 6.964, 24.146], [2.424, 6.914, 20.323], [7.209, 8.608, 18.434], [4.997, -0.048, 20.496], [5.253, 3.463, 22.618], [9.093, 8.709, 22.135], [5.056, 3.458, 20.482], [2.545, 3.341, 19.987], [1.119, 1.715, 22.33], [5.254, 6.961, 22.62], [4.948, 1.745, 18.446], [6.471, 6.723, 18.114], [10.174, 6.951, 20.498], [2.117, 8.692, 18.632], [2.047, 1.738, 16.035], [0.519, 7.329, 14.511], [3.267, 8.637, 16.563], [1.025, 6.271, 15.584], [10.47, 1.748, 18.539], [6.071, 1.694, 15.169], [10.482, 5.216, 15.833], [4.81, 6.954, 16.734], [6.443, 8.541, 15.186], [8.176, 4.673, 15.925], [6.365, -0.1, 16.527], [5.075, 5.078, 18.535], [7.39, 6.735, 16.312], [3.926, 8.956, 12.586], [7.003, -0.035, 13.706], [8.553, 2.384, 15.342], [5.91, 7.637, 13.128], [3.382, 1.854, 15.348], [10.313, 5.215, 18.573], [2.392, 5.762, 15.17], [1.244, 7.224, 16.782], [3.937, 4.771, 16.547]]}, "notes_on_the_results": {"known_limit": "Where our DFT code holds a lanthanide's 4f shell in the core, it uses pslibrary's PAW files with an added f projector. That projector was set by agreement with VASP, so a repeat in VASP isn't wholly independent. "}, "run_times": ["melt and quench of 2 cells with the learned potential PET-MAD, 64 runs (166 atoms): 2,978 to 6,451 s each on 4 vCPUs (AMD EPYC, Intel Xeon).", "r²SCAN relaxation in our DFT code, 128 runs (166 atoms): 169 to 1,270 s each on 16 vCPUs (AMD EPYC, Intel Xeon).", "HSE06 single point in our DFT code, 3 runs (166 atoms): 434 to 578 s each on 16 vCPUs (AMD EPYC)."]}